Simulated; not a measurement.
{"reaction": "In(tfac)3 → In(tfac)2 + tfac", "what": "Loss of tfac from tris(trifluoroacetylacetonato)indium as a radical, in the gas", "ligands": {"tfac": "trifluoroacetylacetonato"}, "about": "Each species is calculated as one uncharged molecule in vacuum, in its lowest form found, whatever its form in a real solid, liquid or vapour. Molecules are chosen to fill series, and some have never been made.", "series": ["Loss of tfac from M(tfac)3 as a radical, in the gas", "Loss of X from InX3 as a radical, in the gas"], "method": {"program": "The DFT code, in Gaussian basis sets, with all electrons and scalar relativity (X2C).", "structures": "Shapes, conformers and spins were searched with the learned potential OrbMol-v2. The lowest few of each spin were then relaxed in PBE0-D3(BJ), which also gave the harmonic vibrations. That used x2c-TZVPPall on C and H, and the energies' basis on other atoms.", "energies": "Single points on those structures, each with a search for lower electronic states, in x2c-TZVPPall (quadruple zeta from K on) with added diffuse functions, and with no counterpoise correction. Open shells are unrestricted, and so is a singlet where that lowers it. Each species has the spin that is lowest in ωB97M-V, which is the main method. ωB97M(2) is a double hybrid.", "thermal_terms": "An ideal gas at 1 bar, of rigid rotors with PBE0-D3(BJ)'s unscaled harmonic vibrations. The entropy of modes under about 100 cm⁻¹ is damped by Grimme's formula. Only one conformer counts, so entropies and free energies of floppy molecules are rough. All the methods share these terms, and the spin–orbit shift.", "charges_and_bond_orders": "Intrinsic charges and spin populations come from the DFT code's own form of intrinsic atomic orbitals, and bond orders are Wiberg–Mayer indices in similar orbitals.", "spin_orbit_coupling": "Its shift is that of self-consistent two-component PBE0, in a triple-zeta basis with spin–orbit core potentials on heavy atoms. A light degenerate radical has its first-order lowering instead, and a free F, Cl or Br atom has its hydride's shift plus that lowering (an atom's from the DFT code's built-in PBE atom)."}, "check_against_measurements": "This reaction counts as unchecked, as the check had too few cases like it. On 36 measured main-group bond enthalpies (nearly all to H, halogens or alkyls, and none of them to Ga or In), ωB97M-V is off by a mean of 10 kJ/mol (3.1%), and passes the marks that were set beforehand.", "check_of_the_search": "Of 139 random reactions that were searched again, with 2.5 times the effort and other random starts, 0 of 263 species and 2 of 32 saddles came out over 4 kJ/mol lower. The largest fall in a barrier was 41 kJ/mol (13%). The reaction enthalpies moved by a mean of 0.1 kJ/mol (0.04%). That leaves out 1 whose repeat hadn't ended.", "products_less_reactants": {"enthalpy_at_298_K_kJ_per_mol": {"ωB97M-V": 378.9, "PBE0-D3(BJ)": 364.3, "r²SCAN-D4": 369.2, "ωB97M(2)": 383.5}, "agreement": "The 4 values agree on its sign. They span 19 kJ/mol, or 5% of ωB97M-V's.", "its_parts_kJ_per_mol": {"ωB97M-V electronic energy": 390.4, "spin–orbit shift": -0.1, "PBE0-D3(BJ) zero-point energy": -11.8, "heating to 298 K": 0.5}, "PBE0-D3(BJ)_entropy_at_298_K_J_per_mol_K": 219, "ωB97M-V_Gibbs_energy_at_1_bar_kJ_per_mol": {"298 K": 314, "500 K": 267, "700 K": 221}, "D3(BJ)_dispersion's_part_of_PBE0's_value_kJ_per_mol": 16.6}, "the_broken_bond_in_PBE0-D3(BJ)": {"ligand": "tfac", "binds": "by 2 of its 2 possible donor atoms", "distances_Å": {"In–O": [2.135, 2.142]}, "sum_of_those_bonds'_orders": 0.79, "ligand's_intrinsic_charge_e": -0.46, "ligand's_Bader_charge_e": -0.7, "electronic_energy_to_part_the_unrelaxed_fragments_kJ_per_mol": 439, "their_relaxation_afterwards_kJ_per_mol": {"the rest": -13, "the ligand": -52}}, "ceilings_on_the_rate": {"method": "A rough ceiling, as no path was searched: the equilibrium constant, times the rate at which the two products would rejoin if every collision of hard spheres 5 Å across did so, and at most kT/h. A barrier to rejoining, a change of spin or the need to line up makes the real rate lower, perhaps by powers of ten. It's the forward rate alone, in the high-pressure limit, so a small molecule at a reactor's pressure can be far slower, and a surface far faster. The rates aren't checked against measurements, and an error of 10 kJ/mol changes one 8-fold at 300 °C. The methods share their entropies, whose error can be tenfold too, and isn't in the spread.", "200 °C": {"log10_of_the_rate_per_s": {"ωB97M-V": -20.6, "PBE0-D3(BJ)": -19.0, "r²SCAN-D4": -19.5, "ωB97M(2)": -21.1}, "spread_across_methods_in_powers_of_ten": 2.1, "in_ωB97M-V": {"set_by": "the products' parting", "ΔH_kJ_per_mol": 377, "log10_of_the_prefactor_of_exp(−ΔH/RT)_per_s": 21.1}}, "300 °C": {"log10_of_the_rate_per_s": {"ωB97M-V": -13.3, "PBE0-D3(BJ)": -12.0, "r²SCAN-D4": -12.4, "ωB97M(2)": -13.7}, "spread_across_methods_in_powers_of_ten": 1.8, "in_ωB97M-V": {"set_by": "the products' parting", "ΔH_kJ_per_mol": 376, "log10_of_the_prefactor_of_exp(−ΔH/RT)_per_s": 21.0}}, "400 °C": {"log10_of_the_rate_per_s": {"ωB97M-V": -8.1, "PBE0-D3(BJ)": -7.0, "r²SCAN-D4": -7.4, "ωB97M(2)": -8.5}, "spread_across_methods_in_powers_of_ten": 1.5, "in_ωB97M-V": {"set_by": "the products' parting", "ΔH_kJ_per_mol": 375, "log10_of_the_prefactor_of_exp(−ΔH/RT)_per_s": 21.0}}}, "species": [{"species": "In(tfac)3", "name": "tris(trifluoroacetylacetonato)indium", "formula": "C15H12F9InO6", "spin": "singlet", "starts_relaxed": {"by the learned potential": 32, "by DFT, until clearly higher": 2}, "in_PBE0-D3(BJ)": {"bonds_to_the_centre": [{"ligand": "tfac", "count": 3, "binds": "by 2 of its 2 possible donor atoms", "distances_Å": {"In–O": [2.134, 2.137]}, "sum_of_those_bonds'_orders": 0.8, "ligand's_intrinsic_charge_e": -0.46}], "angles_degrees": {"O–In–O": [85, 89, 90, 91, 92, 94, 95, 173, 175]}, "centre's_charge_e": {"intrinsic": 1.38, "Bader": 2.1}, "dipole_moment_D": 3.65, "highest_filled_level_eV": -7.5, "orbital_gap_eV": 5.23, "zero_point_energy_kJ_per_mol": 708.4, "entropy_at_298_K_J_per_mol_K": 868, "strongest_harmonic_infrared_bands_[cm⁻¹,km/mol]": [[1195, 670], [1222, 549], [1333, 1089], [1591, 907], [1679, 1936]], "atoms_Å": "In 0.000 0.000 0.000; F 2.245 -4.130 0.808; C 2.778 -3.429 -0.194; F 4.104 -3.582 -0.134; F 2.359 -3.962 -1.341; C 2.338 -1.959 -0.100; O 1.087 -1.832 -0.163; C 3.313 -0.989 0.039; C 3.058 0.393 0.137; C 4.213 1.333 0.278; O 1.918 0.929 0.119; H 4.341 -1.312 0.071; H 5.173 0.824 0.255; H 4.167 2.072 -0.523; H 4.109 1.876 1.220; F -3.294 3.345 0.379; C -2.382 3.672 -0.538; F -1.573 4.590 -0.004; F -3.021 4.242 -1.562; C -1.574 2.429 -0.945; O -0.986 1.902 0.037; C -1.575 2.052 -2.274; C -0.860 0.955 -2.795; C -0.938 0.673 -4.261; O -0.141 0.167 -2.124; H -2.154 2.645 -2.963; H 0.071 0.545 -4.656; H -1.458 1.453 -4.812; H -1.460 -0.276 -4.402; F -3.781 -3.009 0.026; C -3.949 -1.858 0.677; F -4.623 -1.028 -0.122; F -4.712 -2.101 1.745; C -2.584 -1.247 1.036; O -1.879 -1.027 0.015; C -2.296 -1.019 2.368; C -1.088 -0.475 2.846; C -0.907 -0.305 4.320; O -0.117 -0.107 2.131; H -3.047 -1.285 3.095; H -1.748 -0.687 4.893; H -0.771 0.757 4.535; H 0.009 -0.814 4.626"}}, {"species": "In(tfac)2", "name": "bis(trifluoroacetylacetonato)indium", "formula": "C10H8F6InO4", "spin": "doublet", "⟨S²⟩_in_ωB97M-V": 0.752, "starts_relaxed": {"by the learned potential": 32, "by DFT, until clearly higher": 3}, "in_PBE0-D3(BJ)": {"bonds_to_the_centre": [{"ligand": "tfac", "count": 2, "binds": "by 2 of its 2 possible donor atoms", "distances_Å": {"In–O": [2.153, 2.217]}, "sum_of_those_bonds'_orders": 0.82, "ligand's_intrinsic_charge_e": -0.48}], "angles_degrees": {"O–In–O": [83, 84, 95, 161]}, "centre's_charge_e": {"intrinsic": 0.95, "Bader": 1.43}, "centre's_intrinsic_spin_population": 0.82, "dipole_moment_D": 1.12, "highest_filled_level_eV": -6.25, "orbital_gap_eV": 3.01, "zero_point_energy_kJ_per_mol": 469.9, "entropy_at_298_K_J_per_mol_K": 670, "strongest_harmonic_infrared_bands_[cm⁻¹,km/mol]": [[1190, 466], [1221, 333], [1325, 776], [1585, 468], [1674, 982]], "atoms_Å": "In 0.000 0.000 0.000; F 4.816 -0.498 -0.488; C 4.386 0.533 0.242; F 5.273 0.738 1.217; F 4.386 1.616 -0.539; C 2.966 0.258 0.762; O 2.144 0.084 -0.182; C 2.761 0.231 2.124; C 1.525 -0.058 2.746; C 1.460 -0.047 4.241; O 0.452 -0.321 2.147; H 3.608 0.423 2.762; H 0.940 0.863 4.552; H 2.445 -0.064 4.703; H 0.865 -0.893 4.586; F 0.267 5.455 -0.041; C 0.000 4.370 0.689; F -1.195 4.547 1.256; F 0.910 4.305 1.664; C 0.011 3.070 -0.130; O -0.228 2.059 0.589; C 0.263 3.149 -1.482; C 0.256 2.048 -2.368; C 0.552 2.295 -3.815; O 0.027 0.855 -2.046; H 0.460 4.124 -1.898; H 1.566 1.941 -4.018; H -0.127 1.707 -4.431; H 0.489 3.348 -4.080"}}, {"species": "tfac", "name": "the neutral radical of the trifluoroacetylacetonato ligand", "formula": "C5H4F3O2", "smiles": "CC(=O)C=C([O])C(F)(F)F", "spin": "doublet", "⟨S²⟩_in_ωB97M-V": 0.773}], "run_times": ["search over shapes, conformers and spins, with the learned potential OrbMol-v2, 3 runs (14 to 43 atoms): 53 to 457 s each on 4 vCPUs (AMD EPYC).", "PBE0-D3(BJ) relaxations and vibrations, in the DFT code (43 atoms): 3,080 s on 32 vCPUs (Intel Xeon).", "single points in four functionals, with PBE0's charges and bond orders, in the DFT code (43 atoms): 331 s on 32 vCPUs (AMD EPYC).", "PBE0-D3(BJ) relaxations and vibrations, in the DFT code (29 atoms): 4,503 s on 16 vCPUs (AMD EPYC).", "single points in four functionals, with PBE0's charges and bond orders, in the DFT code (29 atoms): 378 s on 16 vCPUs (AMD EPYC).", "PBE0-D3(BJ) relaxations and vibrations, in the DFT code (14 atoms): 89 s on 8 vCPUs (AMD EPYC).", "single points in four functionals, with PBE0's charges and bond orders, in the DFT code (14 atoms): 87 s on 8 vCPUs (AMD EPYC).", "PBE0 single points without and with spin–orbit coupling, in the DFT code, 2 runs (29 to 43 atoms): 75 to 373 s each on 16 vCPUs (AMD EPYC).", "PBE0 single points without and with spin–orbit coupling, in the DFT code (14 atoms): 181 s on 4 vCPUs (AMD EPYC).", "PBE0-D3(BJ) single points of the two unrelaxed fragments, in the DFT code (29 atoms): 35 s on 16 vCPUs (AMD EPYC)."]}